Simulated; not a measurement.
{"formula": "LiH", "space_group": "Fm-3m", "property": "dielectric response", "method": {"name": "r²SCAN perturbation theory, at 0 K", "program": "dft", "known_error": "In our tests against measurements, in r²SCAN, electronic permittivities of main-group and closed-shell compounds were typically 4% too high (65 crystals), and static ones under 20 were 4% off (85, mostly measured at room temperature)."}, "notes": ["The indices and the reflectance, at normal incidence, hold well below the gap and above the vibrations, and the polarisability is by Clausius and Mossotti's relation.", "The listed frequencies are harmonic, at Γ and transverse, with each degenerate set given once. Stability away from Γ wasn't calculated.", "The remaining notes are on the crystal's structure and ground state.", "The gap in r²SCAN is typically 20 to 30% too narrow, by our tests."], "caution": "Some of these results are doubtful; see the notes after them.", "values": {"static_permittivity": 13.4, "electronic_permittivity": 3.89, "ionic_permittivity": 9.52, "refractive_index": 1.97, "principal_refractive_indices": [1.972, 1.972, 1.972], "birefringence": 0.0, "reflectance_below_the_gap": 0.107, "electronic_polarisability_Å3_per_formula_unit": 1.88, "static_permittivity_tensor": [[13.4, 0, 0], [0, 13.4, 0], [0, 0, 13.4]], "electronic_permittivity_tensor": [[3.89, 0, 0], [0, 3.89, 0], [0, 0, 3.89]], "born_charges_e": [{"site": "Li", "mean": 1.0}, {"site": "H", "mean": -1.0}], "infrared_active_frequencies_cm-1": [606], "permittivity_that_each_adds": [9.52], "other_optical_frequencies_cm-1": [], "highest_polar_longitudinal_frequency_cm-1": 1125}, "measured": ["The measured highest zone-centre phonon that isn't an LO mode is 592 cm⁻¹ (quoted by Plekhanov, Physics-Uspekhi, 2003).", "The measured static permittivity is 12.9 (quoted by Plekhanov, arXiv:0907.3817, 2009).", "The measured electronic permittivity is 3.61 (quoted by Plekhanov, arXiv:0907.3817, 2009).", "The measured refractive index is 1.9, extrapolated to infinite wavelength from visible light, at 25 °C, by refraction through prisms, on crystal fragments (quoted by Smith et al., 1962).", "A measured frequency includes anharmonicity, which a harmonic one leaves out, and a mode that the measurement doesn't see can lie higher.", "A static permittivity can change greatly with temperature where a phonon is soft.", "An index that is measured with visible or near-infrared light lies above its long-wavelength limit, and the more so the nearer the light is to the gap.", "Measured: electronic permittivity 3.61.", "Measured: electronic permittivity 3.6 (low temperature).", "Measured: highest zone-centre phonon 592.4 cm⁻¹.", "Measured: refractive index 1.9847 (at 589.2 nm, 298 K, prism refraction).", "Measured: static permittivity 12.9 (298 K, 7Li isotope).", "Measured: static permittivity 12.9 (298 K, lithium-7 isotope).", "Measured: static permittivity 12.9 (table mostly at 300 K).", "Measured: zone-centre LO phonon 1120 cm⁻¹ (NaCl type, infrared reflectivity oscillator fit)."], "structure": {"cell": {"a": 4.005}, "sites": [["Li", "4a", 0, 0, 0], ["H", "4b", 0.5, 0.5, 0.5]], "relaxed_in": "r²SCAN", "starting_structure": "a measured one, of the deuterated compound, from the Crystallography Open Database"}, "ground_state": {"method": "r²SCAN", "program": "dft", "energy_above_hull_meV_per_atom": 0, "magnetic_order": "none"}, "notes_on_the_results": {"notes": ["The k-mesh may be coarse for the vibrations. It wasn't refined further, since a small error in their forces would change the static permittivity by under 4%.", "The ions' part of the static permittivity comes from the vibration at 606 cm⁻¹, whose kinetic energy is 87% H and 13% Li.", "The structure's symmetry forbids piezoelectricity.", "The remaining notes are on the crystal's structure and ground state.", "Its volume ends 5% smaller than in the measured structure from which it began, which is beyond the usual error."]}, "run_times": {"this_property": ["r²SCAN DFPT Γ-point phonons, permittivity and Born charges with their ground state (2 atoms, 8×8×8 k-mesh, 12×12×12 k-mesh for the density and further k-points of its own for the field's response): 8 s on 4 vCPUs (Intel Xeon)."]}}